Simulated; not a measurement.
{"formula": "CoPd12Cu3", "space_group": "P4/mmm", "property": "Bader charges", "method": {"name": "r²SCAN, with Bader's analysis of the density", "program": "our DFT code", "known_error": "In our tests on over 100 crystals, our DFT code's and VASP's mean charges of an element differed by 0.01 e in the median, and by about 0.3 e at most, in perchlorates, where our DFT code's match a calculation with all the electrons."}, "notes": ["Sites are numbered by element in the order of the structure's list, and are given only where an element's atoms differ by 0.05 e or more.", "A Bader charge is not an oxidation state: in a salt it's usually smaller, and in an alloy it also counts how the atoms share the space.", "Our own script averages the atoms' charges, and gives any maximum of the density on a bond between two like atoms of a non-metal or metalloid to those atoms.", "Electrons between the atoms, as in an electride, count as an atom's unless the density has a maximum there.", "The remaining notes are on the crystal's structure and ground state.", "r²SCAN puts the magnetic metals Cr, Fe and Co too low in energy beside many of their compounds, so one that has been made can seem unstable, most of all where that element is among its competing phases.", "r²SCAN can give a metal moments that are too large, or that the real one lacks, and can choose the wrong order."], "caution": "The crystal's structure or ground state is in some doubt; see the notes after the results.", "values": {"mean_charges_e": {"Co": 0.62, "Pd": -0.13, "Cu": 0.31}, "charges_of_unlike_sites_e": {"Pd1": -0.17, "Pd2": -0.11, "Pd3": -0.11, "Pd4": -0.16, "Pd5": -0.11}, "mean_basin_volumes_Å3": {"Co": 10.9, "Pd": 15.2, "Cu": 11.2}}, "structure": {"cell": {"a": 3.838, "c": 15.389}, "sites": [["Co", "1a", 0, 0, 0], ["Pd", "1c", 0.5, 0.5, 0], ["Pd", "1d", 0.5, 0.5, 0.5], ["Pd", "2h", 0.5, 0.5, 0.2504], ["Pd", "4i", 0, 0.5, 0.1249], ["Pd", "4i", 0, 0.5, 0.3754], ["Cu", "1b", 0, 0, 0.5], ["Cu", "2g", 0, 0, 0.2509]], "relaxed_in": "r²SCAN", "starting_structure": "a calculated one from the Alexandria database"}, "ground_state": {"method": "r²SCAN", "program": "our DFT code", "energy_above_hull_meV_per_atom": 14, "magnetic_order": "ferromagnetic", "kind_of_order_is_decided_in_this_method": false}, "notes_on_the_results": {"notes": ["The remaining notes are on the crystal's structure and ground state.", "The magnetic order is undecided, since the lowest states are too close to rank with confidence."]}, "run_times": {"this_property": ["Our DFT code, r²SCAN single point with Bader charges (16 atoms, 1,152 k-points, spin-polarised): 1.9 min on 16 vCPUs (Intel Xeon)."]}}